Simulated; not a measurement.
{"formula": "Fe4Rh5Au", "space_group": "P4/mmm", "property": "plasma frequency and Fermi velocity", "method": {"name": "r²SCAN", "program": "The DFT code and BoltzTraP2 26.3.1", "known_error": "In our tests on 28 metals, its plasma frequencies missed the measured ones by 13% in the median and were mostly too high, most of all in the magnets Fe and FeSn, at 1.7 and 2.6 times the measured."}, "notes": ["BoltzTraP2 interpolated the bands from 366 irreducible k-points. The sums over the Fermi surface are at 300 K, without spin–orbit coupling. The plasma frequency is Drude's, unscreened. All electrons are taken to have one mean free path λ, which isn't calculated. Correlations that make electrons heavier are left out.", "These are the figures of the magnetic order that is given, and can change much with that order.", "The remaining notes are on the crystal's structure and ground state.", "r²SCAN puts the magnetic metals Cr, Fe and Co too low in energy beside many of their compounds, so one that has been made can seem unstable, most of all where that element is among its competing phases.", "The magnetic orders were compared without spin–orbit coupling, which is strong on Rh, and can change which is lowest.", "r²SCAN can give a metal moments that are too large, or that the real one lacks, and can choose the wrong order."], "caution": "The crystal's structure or ground state is in some doubt; see the notes after the results.", "values": {"plasma_frequency_eV": 5.02, "rms_fermi_velocity_1e5_m_per_s": 5.42, "resistivity_times_mean_free_path_1e-16_ohm_m2": 14.7, "lowest_plasma_frequency_eV": 4.21, "highest_plasma_frequency_eV": 5.38, "resistivity_times_mean_free_path_along_best_axis_1e-16_ohm_m2": 11.9, "resistivity_times_mean_free_path_along_worst_axis_1e-16_ohm_m2": 27.8, "spin_polarisation_of_current_percent": 62}, "structure": {"cell": {"a": 2.999, "c": 15.49}, "sites": [["Fe", "2g", 0, 0, 0.0974], ["Fe", "2g", 0, 0, 0.2926], ["Rh", "1c", 0.5, 0.5, 0], ["Rh", "2h", 0.5, 0.5, 0.1918], ["Rh", "2h", 0.5, 0.5, 0.3788], ["Au", "1b", 0, 0, 0.5]], "relaxed_in": "r²SCAN", "starting_structure": "a calculated one from the Alexandria database"}, "ground_state": {"method": "r²SCAN", "program": "dft", "energy_above_hull_meV_per_atom": 1, "magnetic_order": "ferromagnetic"}, "notes_on_the_results": {"notes": ["The plasma frequency is 5.38 eV in the ab plane and 4.21 along c, with a root mean square of 5.02.", "The resistivity times λ is 11.9 × 10⁻¹⁶ Ω m² in the ab plane and 27.8 along c, with a harmonic mean of 14.7.", "The mean plasma frequency is 4.51 eV for the majority spin and 2.20 eV for the minority spin, which add in squares. In these sums the two spins have 0.09 and 0.37 states per eV and atom, with root-mean-square velocities of 11.1 and 2.65 × 10⁵ m/s. With one relaxation time, the current's spin polarisation is 62%, in favour of the majority spin.", "The remaining notes are on the crystal's structure and ground state.", "The crystal's relaxation moved far from the starting structure."]}, "run_times": {"this_property": ["r²SCAN single point with band energies, 5 runs (10 atoms, 676 k-points, spin-polarised): from 12 s (bands at 63 k-points) to 32 s (bands at 320 k-points) on 16 vCPUs, summing to 1.9 min.", "BoltzTraP2, band interpolation and Boltzmann transport, 3 runs (10 atoms): from 18 s (19 bands, 366 irreducible k-points) to 28 s (18 bands, 63 irreducible k-points) on 4 vCPUs (AMD EPYC), summing to 72 s.", "Together these used 34 vCPU-minutes."]}}